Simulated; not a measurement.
{"formula": "Rb2CaPbBi2", "space_group": "Ibam", "property": "electric field gradients and quadrupole couplings", "method": {"name": "r²SCAN+rVV10", "program": "dft", "known_error": "In our tests on 74 crystals, 83 quadrupole couplings of various elements lay typically 10% from the measured ones, and within 25% four times in five, though small ones can be far off."}, "notes": ["The gradients are for atoms at rest. Vzz is the tensor's principal value of largest size. A coupling is the size of eQVzz/h, for the isotope's tabulated quadrupole moment Q (Stone, IAEA, INDC(NDS)-0833, 2021, and for Bi arXiv:2503.19488). The gradients are calculated with harder PAW data than usual, which can change the gradients at elements other than Bi by about a tenth.", "Spin–orbit coupling is left out, which can move the gradients at and beside Pb and Bi. In our tests it moved some heavy elements' by next to nothing, and Bi's in Bi₂Se₃ by over half.", "The remaining notes are on the crystal's structure and ground state.", "The ground state's two gaps alone don't show whether spin–orbit coupling has inverted the bands.", "Without spin–orbit coupling, the gap in r²SCAN+rVV10 of a compound of Pb, Bi or Po can be far wider than the real one, as it is in PbTe and Bi₂Te₃.", "With spin–orbit coupling a gap in r²SCAN+rVV10 is usually too narrow, unless the bands are inverted, so it needn't be nearer the real one than the gap without."], "caution": "Some of these results are doubtful; see the notes after them.", "structure": {"cell": {"a": 7.491, "b": 17.464, "c": 7.655}, "sites": [["Rb", "8j", 0.2264, 0.3231, 0], ["Ca", "4a", 0, 0, 0.25], ["Pb", "4b", 0.5, 0, 0.25], ["Bi", "8j", 0.2403, 0.1061, 0]], "relaxed_in": "r²SCAN+rVV10", "starting_structure": "a calculated one from the Alexandria database"}, "values": {"sites": {"Rb": {"Vzz_1e21_V_per_m2": 1.01, "asymmetry": 0.74, "isotope": "87Rb", "quadrupole_coupling_size_MHz": 3.27, "highest_NQR_line_MHz": 1.78}, "Ca": {"Vzz_1e21_V_per_m2": -1.05, "asymmetry": 0.36, "isotope": "43Ca", "quadrupole_coupling_size_MHz": 1.04, "highest_NQR_line_MHz": 0.219}, "Pb": {"Vzz_1e21_V_per_m2": -8.92, "asymmetry": 0.34}, "Bi": {"Vzz_1e21_V_per_m2": 44.5, "asymmetry": 0.89, "Vzz_axis": "at 89° to its shortest bond (to Ca)", "isotope": "209Bi", "quadrupole_coupling_size_MHz": 454, "highest_NQR_line_MHz": 70.7}}}, "ground_state": {"method": "r²SCAN+rVV10", "program": "dft", "energy_above_hull_meV_per_atom": 26, "magnetic_order": "none"}, "notes_on_the_results": {"notes": ["By Löwdin's projections, Bi's p orbital along the axis of Vzz holds 1.19 electrons, and the two across it 1.45 each on average. These counts move charge from anions to cations, so they compare only between sites with like neighbours, and to about 0.03 electron. In our tests such counts followed large changes of a gradient, but not always those of about 10%.", "Where the asymmetry is near 1, Vzz's sign and axis say little."]}, "run_times": {"this_property": ["r²SCAN+rVV10 single point with electric field gradients (12 atoms, 75 k-points, 800 eV cutoff): 2.5 min on 4 vCPUs (Intel Xeon).", "r²SCAN+rVV10 single point (12 atoms, 75 k-points): 57 s on 4 vCPUs (Intel Xeon).", "Together these used 14 vCPU-minutes."]}}